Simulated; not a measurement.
{"film": "amorphous InGaZnO₄ of low density (5.53 g/cm³)", "defect": "an oxygen vacancy", "method": "Plane-wave PAW DFT in VASP 6.6.1, with the potentials In_d, Ga_d_GW, Zn, O and H, at 450 eV, in a periodic amorphous cell of about 72 metal atoms, made self-consistent at the one k-point (¼, ¼, ¼). Each run begins with a rough one in PBEsol, which in a charged cell gives a BRMIX warning, as it starts from neutral atoms. Every run is a single point at a structure that r²SCAN relaxed in our DFT code, in a cell that a learned potential had quenched. A defect's structure is a minimum from a search about one site. It needn't be the lowest there, nor its charge the stable one. The cell has one defect for about 100 O, and a uniform background cancels any charge. Its O are matched to the perfect film's by the least movement, which also names any vacant site, and a distance from the defect is from the nearest of that site and its H. r²SCAN and LAK are meta-GGAs, and HSE06 is a screened hybrid. A quadrupole coupling, as NMR sees it, is C_Q = eQV_zz/h, where V_zz is the largest principal value in size of the electric field gradient at the nucleus, with the atoms at rest and no spin. η is that tensor's asymmetry, from 0 to 1, and near 1 the sign of C_Q means little. Q is 2.85783 for ²H, −25.58 for ¹⁷O, 772 for ¹¹⁵In, 107 for ⁷¹Ga and 122 for ⁶⁷Zn, in mb (Pyykkö, Mol. Phys. 116, 1328, 2018), the last good to 8%. The cores are frozen, so their polarisation is left out. The atoms described are any H, any hydroxyl's O, the nearest metal to any H on metal and, where electrons are trapped, the nearby metal or pair of metals whose spheres gain most s electrons in r²SCAN. Beside an H, those must also match the metals that hold the electrons in our DFT code. If that leaves no O or no metal, the most changed one is added, which is that within 4 Å whose 1s level the defect moves most, up or down. In, Ga and Zn count as bonded to O within 2.65, 2.35 and 2.5 Å, and to H within 2.45, 2.2 and 2.25, and H to O within 1.3.", "film's_making": "The film is modelled by 8 cubic, periodic and stoichiometric cells of 168 atoms, with no surface and no hydrogen of their own. A learned potential cooled each from a melt, at 10 K/ps from 1,900 to 700 K, in a swollen box that it then released, which left it less dense, with wider voids. r²SCAN relaxed the cells to zero pressure, though a cube keeps a shear stress of about 1 GPa, and aged them: it put a vacancy (neutral, and +2) or a proton at each O, or a hydride beside each metal atom, relaxed, undid that and relaxed again, and kept any form that was over 0.04 eV lower with no O–O or metal–metal bond. A wider search can still find lower ones. A sputtered or ALD film isn't made so, and its structure may differ.", "known_errors": "Against PySCF's r²SCAN with all electrons in 11 small molecules, the gradients at In, Ga and Zn were on average 10 to 12% too small with the usual potentials, and 2 to 4% with semicore ones, which free the next s and p shells. With either they were about 4% too small at O, and 3% too large at H. In four cells of amorphous InGaZnO₄, semicore potentials raised In's by 10%, Ga's by 9% and Zn's by 4%. No value here is corrected for that. In five defects' cells with the usual potentials, a cutoff of 600 eV or four k-points moved an element's in r²SCAN by under 1% on average. No larger cell was tried, and no second code has repeated a film.", "lab_check": "Against seven measured couplings of Zn, Ga and O in crystalline oxides and hydroxides, r²SCAN's median miss was 20%, which misses our bar of 15%, LAK's 20% and HSE06's 18%. r²SCAN's were 20 to 26% too small at three Ga, 43% at the one Zn, and up to 17% too large at three O. With semicore potentials, which we tried afterwards, its median miss was 18%. We found none at In or H, or in a film.", "series": "Quadrupole couplings: oxygen vacancies in amorphous InGaZnO₄ of low density (5.53 g/cm³)", "cell": {"name": "cell 8, site 142", "atoms_with_no_defect": "In24 Ga24 Zn24 O96", "side_Å": 13.19, "film's_density_g/cm³": 5.53}, "charge": "+2", "metals_about_the_vacant_site_in_the_perfect_film": "Ga2Zn2", "atoms_within_4_Å_of_the_defect_or_described_below,_by_their_numbers_in_this_cell,_xyz_in_Å": "the vacant site: 0.00 0.00 0.00; Zn 60: 0.83 -1.97 0.07; Ga 34: -1.22 0.72 1.79; O 112: -1.46 0.66 -1.81; Ga 29: -2.06 -0.85 -0.98; Zn 51: 2.14 0.63 -0.98; O 100: 2.29 -0.64 0.58; O 143: -0.75 -2.14 -1.03; O 101: -2.40 -0.37 0.83; O 124: -1.24 2.24 0.71; O 134: -0.05 -0.50 2.70; Ga 46: -1.15 2.37 -1.18; O 97: 2.55 2.12 0.02; O 74: 2.24 -0.28 -2.55; O 96: 0.48 -3.22 1.59; O 165: 0.26 2.83 -2.26; O 102: 2.40 -2.97 -0.65; Ga 25: 0.00 -2.34 3.12", "nuclei": [{"nucleus": "¹⁷O of atom 100", "is": "the most changed O within 4 Å", "neighbours_(and_how_many_O_each_metal_has)": "Ga at 1.86 Å (4 O), Zn at 2.01 Å (3 O), Zn at 2.04 Å (4 O), In at 2.56 Å (6 O)", "from_the_defect_Å": 2.45, "in_the_perfect_film": "Ga at 1.79 Å (4 O), Zn at 2.02 Å (4 O), In at 2.10 Å (6 O)", "moved_from_there_Å": 0.49, "in_the_perfect_film_in_r²SCAN": {"C_Q_MHz": 4.12, "η": 0.66}, "C_Q_MHz": {"r²SCAN": 4.78, "LAK": 4.5, "HSE06": 4.88}, "η": {"r²SCAN": 0.47, "LAK": 0.51, "HSE06": 0.46}}, {"nucleus": "⁶⁷Zn of atom 51", "is": "the most changed metal within 4 Å", "neighbours": "O at 1.82, 1.84 and 2.01 Å; nearest metal Zn at 2.90 Å", "from_the_defect_Å": 2.44, "in_the_perfect_film": "O at 1.91, 1.93, 1.99 and 2.02 Å; nearest metal Zn at 2.85 Å", "moved_from_there_Å": 0.49, "in_the_perfect_film_in_r²SCAN": {"C_Q_MHz": 21.2, "η": 0.45}, "C_Q_MHz": {"r²SCAN": 49.7, "LAK": 50.1, "HSE06": 51.1}, "η": {"r²SCAN": 0.88, "LAK": 0.85, "HSE06": 0.95}}], "other_atoms_within_4_Å": {"columns": "the atom (and its neighbours), its distance from the defect in Å, C_Q in MHz in the perfect film in r²SCAN, the same here in r²SCAN, LAK and HSE06, and η here in r²SCAN", "rows": ["Zn 60 (4 O) 2.14 -18.1 -17.3 -17.5 -18.2 0.68", "Ga 34 (4 O, was 5 O) 2.28 -13.4 30.9 30.8 31.8 0.32", "O 112 (Ga2Zn) 2.42 4.85 5.01 4.62 5.20 0.32", "Ga 29 (4 O, was 5 O) 2.43 -14.4 11.6 11.6 12.0 0.17", "O 143 (Ga2Zn) 2.49 -4.15 5.80 5.35 6.03 0.38", "O 101 (Ga3) 2.57 5.35 6.40 5.99 6.57 0.26", "O 124 (InGa2) 2.66 3.19 4.92 4.69 5.04 0.82", "O 134 (Ga3) 2.75 5.41 5.81 5.43 5.97 0.61", "Ga 46 (4 O) 2.89 22.2 -20.2 -20.2 -21.3 0.64", "O 97 (InZn2) 3.31 4.77 5.33 4.87 5.60 0.65", "O 74 (GaZn2) 3.41 4.36 3.48 3.24 3.55 0.76", "O 96 (Ga2Zn) 3.62 4.67 4.76 4.42 4.95 0.56", "O 165 (GaZn2) 3.63 5.11 5.39 5.02 5.54 0.84", "O 102 (GaZn3) 3.87 -1.44 1.50 1.43 1.55 0.65", "Ga 25 (4 O) 3.90 -7.4 -7.8 -7.8 -8.1 0.84"]}, "run_times": ["r²SCAN ground state, with core levels and field gradients, in VASP, 2 runs (167 to 168 atoms): 714 to 925 s each on 16 vCPUs (AMD EPYC).", "LAK ground state, with core levels and field gradients, in VASP (167 atoms): 973 s on 16 vCPUs (Intel Xeon).", "HSE06 ground state, with core levels and field gradients, in VASP (167 atoms): 2,331 s on 16 vCPUs (Intel Xeon)."]}